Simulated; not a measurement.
{"property": "migration barrier of a dopant or an impurity", "host": "Nb", "host_structure": "bcc", "guest": "Pd", "defect": "Pd on a site of Nb, paired with a vacancy of Nb", "definition": "The highest point of the lowest path that was found on which the guest can travel without end in at least one direction, counted from the defect's lowest form (a form is a relaxed local minimum). As for diffusion in equilibrium, the path needn't pass through that form, though a guest that starts there has to get out of it first. Only paths on which the vacancy stays within 4.7 Å of the guest's site count, so the path has any way that the vacancy needs round the guest as well as their exchange. It leaves out the energy to form the vacancy.", "method": "Plane-wave PAW DFT in our DFT code, on the host's r²SCAN lattice, with the supercell fixed and all atoms free. Forms were relaxed from many starts and joined by climbing-image elastic bands, in r²SCAN at 420 eV, in 128 sites with 2×2×2 k-points. In all it took 8 relaxations and 9 bands in r²SCAN. r²SCAN's barrier is from single points on the deciding structures, at 520 eV with 4×4×4 k-points. It has no spin polarisation. There is no zero-point, thermal, spin–orbit or added dispersion term.", "known_errors": "r²SCAN missed 10 measured activation energies of solutes in Cu and Al by 0.23 eV on average (at worst 0.56 too low). No other host was checked. The search can miss a lower form or path. A second one, with other random starts and twice the effort, moved 3 of 97 barriers by over 0.1 eV. VASP, on the same structures, came within 0.02 eV of 18 r²SCAN barriers of closed-shell defects in hosts with a gap, on average, and 0.11 at worst.", "migration_barrier_eV": {"r2SCAN": 1.17}, "r2SCAN_barrier_is_for_travel": "in all three dimensions", "highest_hop_in_which_the_guest_moves": {"top_over_the_lowest_form_eV": {"r2SCAN": 1.17}, "top_over_its_own_lower_end_in_r2SCAN_as_relaxed_eV": 0.97}, "diffusion_by_thermal_vacancies": {"about": "The activation energy is the formation energy, less the binding (positive if they attract), plus the migration barrier, all in r²SCAN.", "r2SCAN_vacancy_formation_eV": 2.82, "r2SCAN_binding_of_the_lowest_pair_eV": 0.24, "r2SCAN_activation_energy_eV": 3.75}, "directions": {"about": "These are r²SCAN's as relaxed, and those by extent count from form A. Directions and planes are in the conventional cell, and stand for their equivalents, which together may span more dimensions than one path does. All but the lowest had a lighter search, and so are upper bounds.", "r2SCAN_barriers_by_extent_of_travel_eV": {"in all three dimensions": 1.2}}, "path": {"about": "Structures and energies here are r²SCAN's as relaxed, before the final single points, and energies count from form A. A letter stands for all of a form's copies by symmetry, and a hop may be taken either way. Up to five of the lowest forms are listed, with those on the path. Other atoms than those named may lie well off their sites.", "forms": {"A": {"r2SCAN_energy_eV": 0.0, "is": "Pd on a site of Nb, with a site of Nb empty 3.3 Å from its own. Nearest to the guest are 8 Nb at 2.84 to 2.85 Å and 5 Nb at 3.24 to 3.26 Å."}, "B": {"r2SCAN_energy_eV": 0.23, "is": "Pd on a site of Nb, with a site of Nb empty 2.9 Å from its own. Nearest to the guest are 7 Nb at 2.82 to 2.87 Å and 6 Nb at 3.20 to 3.29 Å."}, "C": {"r2SCAN_energy_eV": 0.31, "is": "Pd on a site of Nb, with a site of Nb empty 4.7 Å from its own. Nearest to the guest are 8 Nb at 2.84 to 2.93 Å and 6 Nb at 3.27 to 3.32 Å."}}, "hops": [{"hop": 1, "between": ["B", "A"], "largest_moves": "Nb by 2.5 Å", "r2SCAN_energies_along_it_eV": [0.23, 0.29, 0.48, 0.64, 0.41, 0.04, 0.0]}, {"hop": 2, "between": ["B", "B"], "largest_moves": "Pd by 2.9 Å", "r2SCAN_energies_along_it_eV": [0.23, 0.26, 0.48, 1.02, 1.2, 1.01, 0.48, 0.26, 0.23], "is_the_highest": true}], "a_sequence_of_hops_that_repeats": [1, 2, 1], "at_the_highest_saddle": "Nearest to the guest are 6 Nb at 2.82 Å and at least 6 Nb at 3.45 Å."}, "r2SCAN_as_relaxed_by_sites_in_the_supercell_eV": {"128": 1.2}, "structures": {"about": "The cells are the host's r²SCAN ones. The atoms are those within 4.5 Å of the guest, in Å from it, as r²SCAN relaxed them. The saddle needn't lie beside the lowest form.", "space_group": "Im-3m (229)", "conventional_cell_ang": [[3.303, 0.0, 0.0], [0.0, 3.303, 0.0], [0.0, 0.0, 3.303]], "supercell_ang": [[0.0, 13.213, 0.0], [13.213, 0.0, 0.0], [0.0, 0.0, -13.213]], "lowest_form": ["Pd 0.00 0.00 0.00", "Nb -1.59 1.66 -1.66", "Nb -1.59 -1.66 1.67", "Nb -1.59 -1.67 -1.66", "Nb -1.59 1.66 1.66", "Nb 1.77 1.58 1.58", "Nb 1.78 -1.58 1.58", "Nb 1.78 1.58 -1.58", "Nb 1.78 -1.58 -1.58", "Nb -3.24 0.00 0.00", "Nb 0.06 3.26 0.00", "Nb 0.06 0.00 3.26", "Nb 0.06 -3.26 0.00", "Nb 0.06 0.00 -3.26"], "highest_saddle": ["Pd 0.00 0.00 0.00", "Nb -0.82 -0.82 -2.57", "Nb -0.82 2.57 0.82", "Nb 0.82 0.82 2.57", "Nb 2.57 -0.82 0.82", "Nb 0.82 -2.57 -0.82", "Nb -2.57 0.82 -0.82", "Nb 2.36 2.36 0.88", "Nb -2.36 -2.36 -0.87", "Nb 2.36 -0.87 -2.36", "Nb -0.87 2.36 -2.36", "Nb -2.36 0.87 2.36", "Nb 0.87 -2.36 2.36", "Nb 2.28 2.28 -2.28", "Nb -2.28 -2.28 2.28", "Nb 0.75 0.75 -4.14", "Nb 4.14 0.75 -0.75", "Nb 0.75 4.14 -0.75", "Nb -4.14 -0.75 0.75", "Nb -0.75 -4.14 0.75", "Nb -0.75 -0.75 4.14"]}, "warnings_in_any_run_including_those_set_aside": {"cutoff_below_recommended": "The cutoff of 420 eV is below the recommended 500 eV."}, "run_times": ["a stretch of the search, which is many r²SCAN relaxations and elastic bands, in our DFT code, 2 runs (127 atoms): 1,705 to 6,082 s each on 32 vCPUs (AMD EPYC).", "r²SCAN single point, at the higher cutoff and on the finer mesh, in our DFT code, 3 runs (127 atoms): 392 to 614 s each on 16 vCPUs (AMD EPYC).", "r²SCAN relaxation and single point of a cell without the pair, in our DFT code, 3 runs (127 to 128 atoms): 572 to 763 s each on 16 vCPUs (AMD EPYC)."]}